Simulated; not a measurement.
{"formula": "EuCr2B6", "space_group": "Immm", "property": "orbital make-up of the electronic states", "method": {"name": "r²SCAN, with Löwdin's projections of the states", "program": "our DFT code", "known_error": "In our tests on 61 crystals, our DFT code and VASP agreed within 0.05 eV on a centre and 1 point on a share nine times in ten, but another choice of orbitals often changes a share by 10 to 60% of itself, and typically moves a centre by 0.1 eV, or by 0.3 for an early metal's d and 0.7 for a metal's p."}, "notes": ["Our DFT code projects the states on free atoms' orbitals, made orthogonal by Löwdin's method, and our own script averages over energy, so counts and shares are approximate.", "A shell's centre is the mean energy of the middle 80% of its filled states, over all its element's atoms, and its marks are the means around their 10% and 90% points. Its count includes its share of the bonds, so a formally empty shell has one too.", "Energies are from the Fermi level, and states are counted down to −12 eV, or −17 for Eu 5d, Cr 3d and B 2p. A shell may have gaps between its marks, so its centre is a mean and needn't be a level. Weight in a distant band can pull a mark far out, and the centre too.", "Densities of states are of both spins, and are converged to about 5%, except beside narrow peaks and in dips. Those at the Fermi level are averaged over about 0.1 eV, so beside a steep edge they take in its tail.", "The rest of the states lies in shells that aren't named, such as most elements' outer s, or in no orbital, as between the atoms. Most metals' empty p shells aren't projected on, so their neighbours' counts and shares take in part of that weight.", "The d shell of Eu is wide enough to take in part of the neighbours' states, so its weight in the filled states and at the Fermi level can be too high.", "These states are calculated without spin–orbit coupling, which would split Eu 4f.", "The remaining notes are on the crystal's structure and ground state.", "r²SCAN puts Eu's filled 4f levels too high, which narrows the gap of a compound of divalent Eu or closes it, and its volume can be 5% too small. It also binds trivalent Eu too weakly, by about 0.6 eV for each Eu atom beyond its usual error, in our test against measurement. r²SCAN puts the magnetic metals Cr, Fe and Co too low in energy beside many of their compounds, so one that has been made can seem unstable, most of all where that element is among its competing phases.", "r²SCAN can give a metal moments that are too large, or that the real one lacks, and can choose the wrong order."], "caution": "The crystal's structure or ground state is in some doubt; see the notes after the results.", "values": {"filled_shells": {"Eu 5d": {"electrons_per_atom": 1.8, "centre_eV": -4.29, "lower_mark_eV": -10.9, "upper_mark_eV": -0.8}, "Eu 4f": {"electrons_per_atom": 6.7, "centre_eV": -0.58, "lower_mark_eV": -1.0, "upper_mark_eV": -0.3}, "Cr 3d": {"electrons_per_atom": 5.1, "centre_eV": -2.81, "lower_mark_eV": -7.1, "upper_mark_eV": -0.5}, "B 2p": {"electrons_per_atom": 2.4, "centre_eV": -4.91, "lower_mark_eV": -9.6, "upper_mark_eV": -2.0}}, "states_at_the_fermi_level_per_eV_per_atom": 0.38, "mean_states_per_eV_per_atom_in_ranges_from_the_fermi_level": {"−1.5 to 0 eV": 0.79, "−0.3 to 0 eV": 0.54, "0 to 0.3 eV": 0.39, "0 to 1.5 eV": 0.44}, "shares_at_the_fermi_level_percent": {"Cr 3d": 53, "B 2p": 20, "Eu 4f": 18, "Eu 5d": 7, "the rest": 3}, "states_at_the_fermi_level_per_eV_per_atom_of_its_element": {"Eu 5d": 0.23, "Eu 4f": 0.63, "Cr 3d": 0.9, "B 2p": 0.11}}, "structure": {"cell": {"a": 3.052, "b": 6.575, "c": 8.344}, "sites": [["Eu", "2a", 0, 0, 0], ["Cr", "4j", 0.5, 0, 0.3439], ["B", "4h", 0, 0.1369, 0.5], ["B", "8l", 0, 0.2354, 0.3022]], "relaxed_in": "r²SCAN", "starting_structure": "a calculated one from the Open Quantum Materials Database"}, "ground_state": {"method": "r²SCAN", "program": "our DFT code", "energy_above_hull_meV_per_atom": 2, "magnetic_order": "antiferromagnetic", "kind_of_order_is_decided_in_this_method": false}, "notes_on_the_results": {"notes": ["Within 1.5 eV of the Fermi level the density of states, per eV and atom and averaged over about 0.1 eV, is highest (1.63) at −0.65 eV. It stays above half of that from −0.88 to −0.28 eV. Within 1.5 eV of the Fermi level it is lowest (0.24) at −1.30 eV.", "The remaining notes are on the crystal's structure and ground state.", "The magnetic order is undecided, since the lowest states are too close to rank with confidence."]}, "run_times": {"this_property": ["Our DFT code, r²SCAN single point with density of states (18 atoms, 360 k-points, 1,680-point k-mesh for the density of states, spin-polarised): 42 s on 16 vCPUs (AMD EPYC)."]}}